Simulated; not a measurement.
{"material": "amorphous Si₀.₇Hf₀.₃O₂ on GaAs", "family": "amorphous insulators on silicon, germanium and other cubic channels", "design": {"channel": "GaAs", "host": "Si", "guest": "Hf", "share": 0.3, "nitrogen": 0}, "what": "one cell of amorphous Si₀.₇Hf₀.₃O₂", "formula": "Hf11O74Si26", "method": "Quenched from the melt with the learned potential PET-MAD, which also gave the vibrations, and relaxed with its cell in r²SCAN (our DFT code). The gap with vibrations is from one snapshot, so its difference from the gap at rest is noisy. A gap is at Γ. It passes over one filled level for every 20 anions, and up to as many empty ones that are spread over fewer than ten atoms. The optical permittivity is from r²SCAN in VASP.", "check_against_measurements": {"summary": "This method failed its check, against internal photoemission from one group on 12 channels and photoemission from seven groups on silicon. Between channels, a change in the insulator's conduction edge over the channel's valence edge was 0.68 eV off (root mean square), where 0.5 was allowed and predicting no change gives 0.70. A change of insulator was 0.69 eV off for electrons, against 0.64, and 0.87 for holes, against 0.92. Without silica, both were about twice as far off as predicting no change. Against internal photoemission, the conduction edges of insulators other than silica lay 0.5 eV too low on silicon, on average, and 0.5 eV too high on germanium. Barriers for holes were 0.7 eV too high on average, and Al₂O₃'s and HfO₂'s on silicon 0.9 to 2.3 eV too high. Nine of the alloy channels weren't compared, SiGe among them. The channel's gap, which the barrier for electrons subtracts, is unchecked, as are the density, the permittivity and the bonds.", "properties": {}}, "caveats": ["By our own rule, a cell is partly crystallised if its cations' strongest Bragg peak is over half a perfect crystal's. Glassy ones have 0.15 to 0.4 of it, and some lie between.", "The hybrid's gaps of these glasses can miss those of real films by about 2 eV either way. Silica's is 9.9 eV against a measured 8.9 (Afanas'ev and Stesmans, 2000)."], "quench_ps": 13.8, "partly_crystallised": false, "density_g_cm3": 3.711, "optical_permittivity_zz": 2.464, "gap_ev": {"r2scan": 5.159, "hse06": 6.268, "dielectric_dependent_pbe0": 8.341, "dielectric_dependent_pbe0_with_vibrations": 8.177}, "cations": {"Hf": {"anions_around": 5.091, "median_bond_angstrom": 2.006}, "Si": {"anions_around": 4.0, "median_bond_angstrom": 1.62}}, "largest_force_left_ev_angstrom": 0.044, "structure_from_learned_potential": {"lattice_angstrom": [[12.047, 0.0, 0.0], [0.0, 12.047, 0.0], [0.0, 0.0, 12.047]], "sites_fractional": [["Hf", 0.921, 0.1424, 0.1593], ["O", 0.9269, 0.0836, 0.7759], ["Si", 0.1526, 0.7306, 0.0699], ["O", 0.7505, 0.2793, 0.4295], ["O", 0.0088, 0.2748, 0.1883], ["Hf", 0.0968, 0.0158, 0.3619], ["Hf", 0.4993, 0.5721, 0.6804], ["O", 0.9454, 0.5081, 0.2045], ["O", 0.1285, 0.4768, 0.8476], ["O", 0.5803, 0.016, 0.1927], ["O", 0.6846, 0.2549, 0.8514], ["Si", 0.1945, 0.5119, 0.9578], ["Si", 0.4441, 0.4115, 0.9429], ["O", 0.7577, 0.7544, 0.634], ["O", 0.666, 0.5717, 0.7136], ["O", 0.9866, 0.9147, 0.6403], ["O", 0.3118, 0.2753, 0.5184], ["O", 0.4464, 0.6819, 0.78], ["O", 0.0177, 0.8809, 0.4171], ["Hf", 0.3131, 0.5242, 0.3316], ["O", 0.9286, 0.9489, 0.9485], ["O", 0.423, 0.4358, 0.6238], ["Hf", 0.3902, 0.9967, 0.2813], ["Si", 0.6988, 0.7434, 0.2901], ["O", 0.6338, 0.1594, 0.038], ["O", 0.1949, 0.5761, 0.6609], ["O", 0.4292, 0.2795, 0.9231], ["O", 0.9032, 0.1554, 0.9946], ["O", 0.4347, 0.6968, 0.0238], ["O", 0.6032, 0.6517, 0.318], ["Si", 0.7725, 0.6029, 0.9361], ["Si", 0.6492, 0.138, 0.9061], ["O", 0.7438, 0.0464, 0.8911], ["O", 0.681, 0.0354, 0.4291], ["O", 0.1436, 0.7731, 0.5676], ["Si", 0.7821, 0.6481, 0.7081], ["Si", 0.6376, 0.1388, 0.1691], ["O", 0.6477, 0.6454, 0.954], ["Si", 0.9593, 0.5056, 0.5739], ["O", 0.1415, 0.0075, 0.9886], ["O", 0.5043, 0.4288, 0.0633], ["O", 0.0417, 0.5874, 0.5059], ["Si", 0.8975, 0.0151, 0.6625], ["Hf", 0.8105, 0.1286, 0.4191], ["O", 0.1814, 0.1943, 0.3461], ["O", 0.8851, 0.4322, 0.4913], ["Hf", 0.1632, 0.3039, 0.2152], ["Si", 0.0337, 0.9425, 0.0311], ["Si", 0.8261, 0.5657, 0.1767], ["Si", 0.6867, 0.8645, 0.6731], ["O", 0.4955, 0.9214, 0.3877], ["Si", 0.3065, 0.2347, 0.3917], ["O", 0.5617, 0.8905, 0.0027], ["O", 0.725, 0.4752, 0.1875], ["Si", 0.6148, 0.9195, 0.445], ["Si", 0.3491, 0.3258, 0.6372], ["Si", 0.0731, 0.531, 0.1772], ["O", 0.374, 0.0461, 0.1228], ["Si", 0.074, 0.8876, 0.5408], ["O", 0.3943, 0.1424, 0.3597], ["O", 0.4884, 0.4819, 0.3398], ["O", 0.26, 0.7972, 0.1115], ["O", 0.5347, 0.1037, 0.8454], ["O", 0.1245, 0.4642, 0.0674], ["O", 0.9514, 0.1065, 0.3307], ["O", 0.006, 0.9979, 0.1528], ["O", 0.6693, 0.8128, 0.1785], ["O", 0.2373, 0.3596, 0.7042], ["O", 0.2284, 0.2413, 0.0857], ["O", 0.6766, 0.4835, 0.4456], ["O", 0.4536, 0.8395, 0.189], ["O", 0.1018, 0.6596, 0.1727], ["O", 0.8075, 0.6686, 0.2623], ["Si", 0.5704, 0.8915, 0.133], ["O", 0.8899, 0.0984, 0.5576], ["O", 0.3146, 0.3493, 0.3138], ["Si", 0.5739, 0.5641, 0.4153], ["O", 0.1488, 0.9994, 0.5176], ["O", 0.7756, 0.9634, 0.6807], ["O", 0.0563, 0.8113, 0.0332], ["O", 0.8761, 0.5746, 0.651], ["O", 0.8399, 0.6131, 0.0516], ["O", 0.7768, 0.4739, 0.8957], ["O", 0.7635, 0.1356, 0.2202], ["O", 0.4182, 0.2332, 0.7061], ["O", 0.2529, 0.6077, 0.4546], ["O", 0.5806, 0.2489, 0.2234], ["O", 0.8241, 0.6745, 0.8335], ["O", 0.5995, 0.8915, 0.5752], ["Hf", 0.5397, 0.7542, 0.9026], ["Si", 0.3786, 0.737, 0.1348], ["O", 0.2343, 0.9614, 0.295], ["O", 0.3538, 0.634, 0.2211], ["O", 0.5214, 0.4532, 0.836], ["O", 0.0352, 0.428, 0.6544], ["Si", 0.1499, 0.4603, 0.7163], ["O", 0.5157, 0.6183, 0.5207], ["Si", 0.757, 0.3895, 0.5035], ["Hf", 0.2698, 0.0996, 0.0164], ["Si", 0.159, 0.6418, 0.5467], ["Hf", 0.6816, 0.4009, 0.7885], ["O", 0.6243, 0.8352, 0.7855], ["O", 0.723, 0.3695, 0.6315], ["O", 0.3199, 0.1082, 0.8619], ["O", 0.7029, 0.8267, 0.3931], ["Hf", 0.5776, 0.409, 0.2048], ["O", 0.1545, 0.4735, 0.2704], ["O", 0.1886, 0.6449, 0.9724], ["Si", 0.877, 0.0631, 0.8995], ["Si", 0.4255, 0.1801, 0.8292], ["O", 0.3216, 0.4687, 0.9501]]}, "structure_after_r2scan": {"lattice_angstrom": [[12.107, -0.004, -0.067], [-0.004, 12.079, -0.064], [-0.067, -0.064, 11.867]], "sites_fractional": [["Hf", 0.922, 0.1456, 0.1633], ["O", 0.9314, 0.0793, 0.78], ["Si", 0.151, 0.7295, 0.0744], ["O", 0.7483, 0.2774, 0.4292], ["O", 0.0075, 0.2787, 0.1897], ["Hf", 0.0974, 0.0159, 0.3561], ["Hf", 0.5001, 0.5731, 0.6809], ["O", 0.9469, 0.5098, 0.2104], ["O", 0.1269, 0.4709, 0.8506], ["O", 0.5784, 0.0171, 0.1957], ["O", 0.686, 0.2577, 0.8555], ["Si", 0.194, 0.5097, 0.9611], ["Si", 0.4431, 0.4116, 0.9424], ["O", 0.7568, 0.752, 0.6323], ["O", 0.6665, 0.5719, 0.7149], ["O", 0.9884, 0.9139, 0.6368], ["O", 0.3076, 0.2836, 0.5092], ["O", 0.4464, 0.6834, 0.7796], ["O", 0.0193, 0.881, 0.4101], ["Hf", 0.3134, 0.5228, 0.3331], ["O", 0.925, 0.949, 0.9566], ["O", 0.4213, 0.4394, 0.6195], ["Hf", 0.3893, 0.997, 0.2806], ["Si", 0.6964, 0.7422, 0.2908], ["O", 0.6289, 0.1556, 0.037], ["O", 0.1896, 0.5784, 0.6662], ["O", 0.4268, 0.2804, 0.9183], ["O", 0.9024, 0.1563, 0.997], ["O", 0.4369, 0.6942, 0.026], ["O", 0.602, 0.6483, 0.3134], ["Si", 0.7741, 0.6052, 0.9388], ["Si", 0.6489, 0.1392, 0.9035], ["O", 0.7438, 0.0484, 0.8887], ["O", 0.6823, 0.0331, 0.4304], ["O", 0.1439, 0.7733, 0.5645], ["Si", 0.7824, 0.6471, 0.7079], ["Si", 0.6369, 0.1382, 0.1699], ["O", 0.6501, 0.6473, 0.9582], ["Si", 0.9589, 0.5058, 0.5717], ["O", 0.142, 0.999, 0.9805], ["O", 0.5055, 0.4275, 0.0644], ["O", 0.0411, 0.5869, 0.504], ["Si", 0.8999, 0.0123, 0.6637], ["Hf", 0.8094, 0.1279, 0.4205], ["O", 0.1838, 0.1941, 0.3354], ["O", 0.883, 0.4325, 0.4879], ["Hf", 0.1629, 0.3061, 0.2047], ["Si", 0.0355, 0.9422, 0.0337], ["Si", 0.8281, 0.5665, 0.1803], ["Si", 0.6894, 0.8622, 0.6757], ["O", 0.4934, 0.9245, 0.3914], ["Si", 0.3074, 0.237, 0.3819], ["O", 0.5575, 0.8927, 0.003], ["O", 0.7283, 0.4751, 0.1864], ["Si", 0.613, 0.9201, 0.4483], ["Si", 0.3475, 0.3297, 0.6316], ["Si", 0.0743, 0.5317, 0.1855], ["O", 0.3712, 0.0456, 0.1194], ["Si", 0.0754, 0.8877, 0.5364], ["O", 0.3965, 0.1445, 0.357], ["O", 0.4874, 0.4804, 0.3402], ["O", 0.2607, 0.7951, 0.1118], ["O", 0.5366, 0.1082, 0.8356], ["O", 0.1286, 0.462, 0.0749], ["O", 0.9511, 0.109, 0.3342], ["O", 0.0168, 0.0061, 0.1559], ["O", 0.6674, 0.8132, 0.1791], ["O", 0.2378, 0.3626, 0.7013], ["O", 0.219, 0.2353, 0.073], ["O", 0.6757, 0.4822, 0.4425], ["O", 0.4529, 0.8397, 0.1915], ["O", 0.1044, 0.6592, 0.1797], ["O", 0.8065, 0.6695, 0.2669], ["Si", 0.5682, 0.8921, 0.1353], ["O", 0.8876, 0.0984, 0.5613], ["O", 0.3173, 0.3483, 0.3003], ["Si", 0.5737, 0.564, 0.4142], ["O", 0.1485, 0.9998, 0.5151], ["O", 0.7806, 0.9583, 0.684], ["O", 0.0536, 0.811, 0.0429], ["O", 0.8771, 0.5747, 0.6509], ["O", 0.8441, 0.6156, 0.055], ["O", 0.7772, 0.4759, 0.8982], ["O", 0.7635, 0.1332, 0.2196], ["O", 0.4159, 0.235, 0.698], ["O", 0.2543, 0.6049, 0.4592], ["O", 0.5838, 0.2506, 0.2242], ["O", 0.8253, 0.6753, 0.8352], ["O", 0.5995, 0.8944, 0.5806], ["Hf", 0.5409, 0.7539, 0.9048], ["Si", 0.3787, 0.7355, 0.1366], ["O", 0.2359, 0.9596, 0.2944], ["O", 0.3524, 0.6341, 0.2242], ["O", 0.521, 0.4545, 0.8365], ["O", 0.0346, 0.4271, 0.6516], ["Si", 0.1482, 0.4599, 0.7167], ["O", 0.5193, 0.6215, 0.5208], ["Si", 0.7562, 0.3894, 0.5022], ["Hf", 0.2685, 0.0946, 0.0076], ["Si", 0.1578, 0.6413, 0.5479], ["Hf", 0.6812, 0.4021, 0.7908], ["O", 0.6301, 0.8315, 0.7899], ["O", 0.723, 0.3715, 0.6319], ["O", 0.3228, 0.1049, 0.8533], ["O", 0.697, 0.8239, 0.3972], ["Hf", 0.5816, 0.41, 0.2068], ["O", 0.1541, 0.4731, 0.2793], ["O", 0.1827, 0.6422, 0.9752], ["Si", 0.8763, 0.062, 0.9023], ["Si", 0.4251, 0.181, 0.822], ["O", 0.3215, 0.4695, 0.9532]]}, "run_times": ["r²SCAN and HSE06 on the channel's crystal in our DFT code (8 atoms): 46 s on 16 vCPUs (Intel Xeon).", "melt, quench and vibrations of the glass with PET-MAD, 6 runs (111 atoms): 2,100 to 2,562 s each on 4 vCPUs (AMD EPYC).", "r²SCAN relaxation of the glass in our DFT code, 6 runs (111 atoms): 136 to 384 s each on 16 vCPUs (AMD EPYC, Intel Xeon).", "levels of the glass in our DFT code, once with HSE06 and twice with dielectric-dependent PBE0, 6 runs (111 atoms): 381 to 595 s each on 16 vCPUs (AMD EPYC, Intel Xeon).", "melt and quench of the insulator on the channel with PET-MAD, 10 runs (241 atoms): 856 to 1,447 s each on 16 vCPUs (AMD EPYC, Intel Xeon).", "r²SCAN relaxation of the stack in our DFT code, 10 runs (241 atoms): 224 to 733 s each on 16 vCPUs (AMD EPYC, Intel Xeon)."]}